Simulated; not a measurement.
{"formula": "Rb2BaPa2S7", "space_group": "I4/mmm", "property": "band gap", "method": {"name": "HSE06, without phonons or spin–orbit coupling, but for the values that name the coupling", "program": "dft", "known_error": "In our three tests on gaps that end in an empty f level, HSE06 without spin–orbit coupling lay 0 to 1.1 eV above the measured optical gap."}, "notes": ["The change that spin–orbit coupling makes to the gap is from HSE06 made self-consistent with it.", "Coordinates of k are in the reciprocal axes of the conventional cell.", "The remaining notes are on the crystal's structure and ground state.", "Few compounds of Pa have been made, so a missing competing phase is likelier than usual."], "structure": {"cell": {"a": 5.242, "c": 26.787}, "sites": [["Rb", "4e", 0, 0, 0.1853], ["Ba", "2a", 0, 0, 0], ["Pa", "4e", 0, 0, 0.4012], ["S", "2b", 0, 0, 0.5], ["S", "4e", 0, 0, 0.3087], ["S", "8g", 0, 0.5, 0.0875]], "relaxed_in": "r²SCAN+rVV10", "starting_structure": "a calculated one from the Alexandria database"}, "values": {"band_gap_eV": 2.09, "gap_type": "indirect", "valence_top_at": "zone-boundary point k = (0.5, 0.5, 0)", "conduction_bottom_at": "Γ", "least_direct_gap_eV": 2.49, "least_direct_gap_at": "zone-boundary point k = (0.5, 0, 0.5)", "band_gap_with_spin_orbit_eV": 2.04, "least_direct_gap_with_spin_orbit_eV": 2.3}, "ground_state": {"method": "r²SCAN+rVV10", "program": "dft", "energy_above_hull_meV_per_atom": 10, "band_gap_eV": 1.63, "band_gap_with_spin_orbit_eV": 1.45, "magnetic_order": "none"}, "run_times": {"this_property": ["HSE06 single point with band energies, 2 runs (12 atoms, 25 k-points): 83 s (bands at 2 k-points) and 1.9 min (bands at 4 k-points) on 16 vCPUs (Intel Xeon).", "HSE06+SOC single point with band energies (12 atoms, 25 k-points, bands at 2 k-points): 3.7 min on 16 vCPUs (AMD EPYC).", "Together these used 1.9 vCPU-hours."]}}